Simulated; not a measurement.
{"formula": "Rb2Pm2PaSe6", "space_group": "C2/m", "property": "magnetic ground state among collinear orders", "method": {"name": "r²SCAN+rVV10", "program": "our DFT code", "known_error": "On compounds of Ce, Yb and the actinides in our tests, it told rightly whether a magnet has a net moment or is an antiferromagnet in 29 of 41, and gave moments to 30 of 43 that have no magnetic order. Its competing phases and elements may have used any of our builds. Put on one zero, their energies agreed within 0.13 meV per atom in nine of ten, but about one magnetic run in fifty ended in another state."}, "notes": ["The moments are spins alone, and a site's is that within a sphere whose radius is about 0.4 of its atom's shortest bond.", "The values with spin–orbit coupling rest on a further run, with no atom moved and the spins started along c. All the others leave it out. That run, and the one without it on the same k-points, are VASP's in r²SCAN, since our DFT code can't add it with our PAW files that hold 4f electrons in the core. VASP's hold them there too.", "Few compounds of Pa have been made, so a missing competing phase is likelier than usual.", "Pm is calculated as trivalent, with its 4f electrons held in the core, so their moment and levels are left out. Its PAW file is pslibrary's, regenerated with an added f projector that was set by agreement with VASP.", "A partly filled 5f shell has several states in r²SCAN, and a calculation can end in one that is up to 0.1 eV per atom above the lowest, with another gap and another ranking of the magnetic orders.", "The moments on protactinium are the spins alone, without the orbital moment, which opposes the spin and is usually as large or larger. The real moments on protactinium, and their order, may be quite different, or they may vanish.", "r²SCAN puts the filled 5f levels of protactinium too high and the empty ones too low, so the real gap may be much wider than r²SCAN's.", "The ground state's values with spin–orbit coupling are our DFT code's without it, plus the changes that VASP finds in r²SCAN, since our DFT code can't add it with our PAW files that hold 4f electrons in the core."], "caution": "Some of these results are doubtful; see the notes after them.", "values": {"magnetic_order_without_4f_moments": "ferromagnetic", "kind_of_order_is_decided_in_this_method": false, "net_moment_without_4f_moments_μB_per_formula_unit": 1.0, "magnetisation_without_4f_moments_T": 0.031, "site_moments_without_4f_moments_μB": {"Pa": 0.96}, "with_spin_orbit": {"sizes_of_spin_moments_without_4f_moments_μB": {"Pa": 0.92}, "net_spin_moment_without_4f_moments_μB_per_formula_unit": 0.95}, "without_it_on_the_same_k_points": {"sizes_of_spin_moments_without_4f_moments_μB": {"Pa": 0.97}, "net_spin_moment_without_4f_moments_μB_per_formula_unit": 1.0}, "list_of_orders": [{"order": "parallel spins", "energy_meV_per_magnetic_atom": 0}, {"order": "spins opposed in none of the Pa–Pa pairs at 7.35 Å and all at 8.41 Å", "energy_meV_per_magnetic_atom": 0.0}, {"order": "spins opposed in half of the Pa–Pa pairs at 7.35 Å and none at 8.41 Å", "energy_meV_per_magnetic_atom": 1.9}, {"order": "spins opposed in half of the Pa–Pa pairs at 7.35 Å and all at 8.41 Å", "energy_meV_per_magnetic_atom": 2.0}, {"order": "spins opposed in all of the Pa–Pa pairs at 7.35 Å and none at 8.41 Å", "energy_meV_per_magnetic_atom": 2.1}]}, "structure": {"cell": {"a": 7.364, "b": 12.717, "c": 8.408, "beta": 107.24}, "sites": [["Rb", "4g", 0, 0.1692, 0], ["Pm", "4h", 0, 0.3337, 0.5], ["Pa", "2c", 0, 0, 0.5], ["Se", "4i", 0.258, 0, 0.3025], ["Se", "8j", 0.2297, 0.163, 0.6978]], "relaxed_in": "r²SCAN+rVV10", "starting_structure": "a calculated one from the Alexandria database"}, "ground_state": {"method": "r²SCAN+rVV10", "program": "our DFT code", "energy_above_hull_meV_per_atom": 8}, "notes_on_the_results": {"notes": ["By their coarse meshes of k-points, the list's energies can be several meV off.", "The magnetic order is undecided, since the lowest states are too close to rank with confidence. One of them has opposed spins and no net moment, and the values are for another.", "This is the lowest state found from seven collinear starts. The list's distances and energies, per Pa, are from rougher runs with fewer k-points, on the structure relaxed from parallel spins. With the full k-points, and relaxed only where that promised a gain, the best other state lies within 0.1 meV per Pa of it. In the rougher runs, an opposed order at +2.0 meV per Pa has a gap in r²SCAN+rVV10 that is 0.05 eV wider than parallel spins'. The list leaves out further states, from +2.1 up."]}}